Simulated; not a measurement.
{"formula": "Ni4Ge3Si", "space_group": "P2_1/m", "property": "electron–phonon coupling and superconductivity", "method": {"name": "Harmonic phonons and their coupling to the electrons by linear response in PBEsol, without spin–orbit coupling, and then the isotropic Eliashberg equations, with an assumed μ* of 0.13, the conventional value (arXiv:cond-mat/9604124), which we take at the phonons' root mean square energy", "program": "dft", "known_error": "In our tests on 33 superconductors, which were without spin–orbit coupling, it missed the measured transition temperatures by a factor of about two on average, and 19 values of λ that are inferred from experiment by a factor of 1.4."}, "notes": ["The mesh of phonons stands for a supercell 11 Å wide. The electrons' smearing of 0.4 eV, with which the phonons were calculated, can hide a weak charge-density wave. For the sums over the Fermi surface, the phonons and their coupling were interpolated onto a much denser mesh.", "A transition temperature of zero means that none was found down to 0.1 K.", "It's in PBEsol since the DFT code's linear response in r²SCAN could have outlasted the time that we give a run."], "caution": "Some of these results are doubtful; see the notes after them.", "structure": {"cell": {"a": 5.28, "b": 3.406, "c": 11.514, "beta": 90.03}, "sites": [["Ni", "2e", 0.001, 0.25, 0.0984], ["Ni", "2e", 0.482, 0.25, 0.1567], ["Ni", "2e", 0.502, 0.25, 0.6577], ["Ni", "2e", 0.9933, 0.25, 0.5986], ["Ge", "2e", 0.3103, 0.25, 0.4579], ["Ge", "2e", 0.3122, 0.25, 0.9554], ["Ge", "2e", 0.8114, 0.25, 0.2903], ["Si", "2e", 0.8144, 0.25, 0.7921]], "relaxed_in": "r²SCAN", "starting_structure": "an ordered model of a disordered alloy, made by putting other elements into a structure from the Materials Project or the Crystallography Open Database and relaxing it with the learned potential PET-OMat"}, "values": {"electron_phonon_coupling_lambda": 0.21, "lambda_by_the_element_that_moves": {"Ni": 0.11, "Ge": 0.09, "Si": 0.02}, "three_lowest_branches_share_of_lambda_percent": 14, "most_strongly_coupled_share_of_the_zone_that_gives_half_of_lambda_percent": 42, "superconducting_temperature_K": 0.0, "superconducting_temperature_at_other_mu_star_K": {"0.10": 0, "0.16": 0}, "superconducting_temperature_anisotropic_K": 0.0, "sommerfeld_coefficient_with_phonon_enhancement_mJ_per_K2_per_mol_of_formula_units": 6.3, "states_of_both_spins_at_fermi_level_per_eV_per_atom": 0.27, "plasma_energy_eV": 5.0, "root_mean_square_fermi_speed_1e6_m_per_s": 0.67, "coupling_weighted_logarithmic_mean_phonon_energy_meV": 19, "coupling_weighted_root_mean_square_phonon_energy_meV": 23, "lambda_times_mean_square_phonon_energy_meV2": 110, "phonon_energy_below_which_half_of_lambda_lies_meV": 19, "highest_phonon_energy_meV": 47}, "ground_state": {"method": "r²SCAN", "program": "dft", "energy_above_hull_meV_per_atom": 21, "magnetic_order": "none"}, "notes_on_the_results": {"notes": ["The values aren't for the structure given, but for the one to which it relaxes again in PBEsol, where its volume is 1.2% smaller and its cell's proportions change by 2%.", "With an eighth of the points on the mesh for the Fermi surface, λ comes out 4% lower. The full mesh's density of states is within 3% of the converged one. The phonons' own mesh wasn't refined. At q = (0, 0, 0.5), q = (0, 0.5, 0.5), q = (0.5, 0, −0.5) and q = (0.5, 0.5, −0.5) in the reciprocal axes of the cell that is given, where a distortion would double the primitive cell, the phonons are merely interpolated, so an instability there could be missed."]}, "run_times": {"this_property": ["PBEsol single point (16 atoms, 48 k-points): 9 s on 4 vCPUs (AMD EPYC).", "PBEsol single point (16 atoms, 420 k-points): 17 s on 16 vCPUs (AMD EPYC).", "PBEsol relaxation (16 atoms, 192 k-points, 7 steps): 13 s on 16 vCPUs (AMD EPYC).", "PBEsol DFPT electron–phonon coupling with its ground state, Boltzmann resistivity and Eliashberg equations (16 atoms, 216 k-points, 8-point q-mesh, 4,096-point fine k- and q-mesh): 4.7 h on 60 vCPUs (Intel Xeon).", "Together these used 281 vCPU-hours."]}}